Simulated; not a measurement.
{"series": "Loss of I from AsIₙ as a radical, in the gas", "what_changes": "the number of ligands, n", "about": "These values are gathered from the members' own records, and the series may have further members that aren't given here. A pair of members is compared in the methods that have both. The methods disagree on it if two put it in opposite orders, each by more than any stated margin, and it's otherwise too close to tell if one is within that margin. Signs are counted likewise. A percentage is null where the mean size is within the margin. Agreement between methods doesn't show that they're right.", "quantities": [{"quantity": "the reaction's enthalpy at 298 K, in kJ/mol", "methods_and_checks": ["Single points, in Gaussian bases, on PBE0-D3(BJ) structures, with shared vibrational and spin–orbit terms. CCSD(T) is in a triple-zeta basis, with MP2's correction to quadruple zeta. A member may never have been made. The check that follows covers only the members that are marked as within it. On 36 measured main-group bond enthalpies (nearly all to H, halogens or alkyls, and none of them to Ga or In), ωB97M-V is off by a mean of 10 kJ/mol (3.1%), and passes the marks that were set beforehand."], "members": [{"member": "AsI3", "note": "It's within the check.", "ωB97M-V": 164.4, "PBE0-D3(BJ)": 183.2, "r²SCAN-D4": 177.6, "ωB97M(2)": 180.7, "CCSD(T)": 176.2}, {"member": "AsI2", "note": "It's within the check.", "ωB97M-V": 178.5, "PBE0-D3(BJ)": 199.9, "r²SCAN-D4": 197.6, "ωB97M(2)": 191.4, "CCSD(T)": 185.1}, {"member": "AsI", "note": "It's within the check.", "ωB97M-V": 189.8, "PBE0-D3(BJ)": 212.1, "r²SCAN-D4": 214.9, "ωB97M(2)": 197.0, "CCSD(T)": 187.5}], "agreement": {"margin": 4.0, "all methods": {"on_each_member's_sign": {"agree": 3, "disagree": 0}, "on_each_pair's_order": {"agree": 2, "disagree": 0, "too_close_to_tell": 1}}, "PBE0-D3(BJ) against ωB97M-V": {"on_each_member's_sign": {"agree": 3, "disagree": 0}, "on_each_pair's_order": {"agree": 3, "disagree": 0}, "mean_difference": 20.8, "mean_absolute_difference_as_percent_of_the_mean_size": 11.7, "mean_absolute_difference_in_changes_between_members_as_percent_of_their_mean_size": 13.8}, "r²SCAN-D4 against ωB97M-V": {"on_each_member's_sign": {"agree": 3, "disagree": 0}, "on_each_pair's_order": {"agree": 3, "disagree": 0}, "mean_difference": 19.1, "mean_absolute_difference_as_percent_of_the_mean_size": 10.8, "mean_absolute_difference_in_changes_between_members_as_percent_of_their_mean_size": 46.9}, "ωB97M(2) against ωB97M-V": {"on_each_member's_sign": {"agree": 3, "disagree": 0}, "on_each_pair's_order": {"agree": 3, "disagree": 0}, "mean_difference": 12.1, "mean_absolute_difference_as_percent_of_the_mean_size": 6.8, "mean_absolute_difference_in_changes_between_members_as_percent_of_their_mean_size": 35.8}, "CCSD(T) against ωB97M-V": {"on_each_member's_sign": {"agree": 3, "disagree": 0}, "on_each_pair's_order": {"agree": 2, "disagree": 0, "too_close_to_tell": 1}, "mean_difference": 5.37, "mean_absolute_difference_as_percent_of_the_mean_size": 3.9, "mean_absolute_difference_in_changes_between_members_as_percent_of_their_mean_size": 55.5}}}, {"quantity": "the length of the bond that breaks, in Å", "methods_and_checks": ["Relaxed in PBE0-D3(BJ), in the DFT code. On 33 measured gas-phase bond lengths, PBE0-D3(BJ) is off by a mean of 0.009 Å (0.5%), and passes the marks that were set beforehand."], "members": [{"member": "AsI3", "PBE0-D3(BJ)": 2.553}, {"member": "AsI2", "PBE0-D3(BJ)": 2.52}, {"member": "AsI", "PBE0-D3(BJ)": 2.486}]}]}